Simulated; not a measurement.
{"reaction": "SnCl(NH2)3 → SnCl(NH2)2 + NH2", "what": "Loss of NH2 from triamidochlorotin as a radical, in the gas", "ligands": {"NH2": "amido"}, "about": "Each species is calculated as one uncharged molecule in vacuum, in its lowest form found, whatever its form in a real solid, liquid or vapour. Molecules are chosen to fill series, and some have never been made.", "series": ["Loss of NH2 from MCl(NH2)3 as a radical, in the gas", "Loss of X from SnClX3 as a radical, in the gas", "Loss of NH2 from Sn(NH2)3Z as a radical, in the gas", "Loss of NH2 from Sn(NH2)ₙCl₄₋ₙ as a radical, in the gas"], "method": {"program": "The DFT code, in Gaussian basis sets, with all electrons and scalar relativity (X2C).", "structures": "Shapes, conformers and spins were searched with the learned potential OrbMol-v2. The lowest few of each spin were then relaxed in PBE0-D3(BJ), which also gave the harmonic vibrations. That used x2c-TZVPPall on C and H, and the energies' basis on other atoms.", "energies": "Single points on those structures, each with a search for lower electronic states, in x2c-TZVPPall (quadruple zeta from K on) with added diffuse functions, and with no counterpoise correction. Open shells are unrestricted, and so is a singlet where that lowers it. Each species has the spin that is lowest in ωB97M-V, which is the main method. ωB97M(2) is a double hybrid.", "CCSD(T)": "On restricted Hartree–Fock orbitals, in x2c-TZVPPall, plus MP2's change on going to x2c-QZVPPall with added diffuse functions. Hf to Hg instead have cc-pwCVTZ-PP and cc-pwCVQZ-PP, with core potentials. The valence is correlated, with any shells just under it, and the rest is frozen. It isn't extrapolated to a complete basis.", "thermal_terms": "An ideal gas at 1 bar, of rigid rotors with PBE0-D3(BJ)'s unscaled harmonic vibrations. The entropy of modes under about 100 cm⁻¹ is damped by Grimme's formula. Only one conformer counts, so entropies and free energies of floppy molecules are rough. All the methods share these terms, and the spin–orbit shift.", "charges_and_bond_orders": "Intrinsic charges and spin populations come from the DFT code's own form of intrinsic atomic orbitals, and bond orders are Wiberg–Mayer indices in similar orbitals.", "spin_orbit_coupling": "Its shift is that of self-consistent two-component PBE0, in a triple-zeta basis with spin–orbit core potentials on heavy atoms. A light degenerate radical has its first-order lowering instead, and a free F, Cl or Br atom has its hydride's shift plus that lowering (an atom's from the DFT code's built-in PBE atom)."}, "check_against_measurements": "This reaction counts as unchecked, as the check had too few cases like it. On 36 measured main-group bond enthalpies (nearly all to H, halogens or alkyls, and none of them to Ga or In), ωB97M-V is off by a mean of 10 kJ/mol (3.1%), and passes the marks that were set beforehand.", "check_of_the_search": "Of 139 random reactions that were searched again, with 2.5 times the effort and other random starts, 0 of 263 species and 2 of 32 saddles came out over 4 kJ/mol lower. The largest fall in a barrier was 41 kJ/mol (13%). The reaction enthalpies moved by a mean of 0.1 kJ/mol (0.04%). That leaves out 1 whose repeat hadn't ended.", "products_less_reactants": {"enthalpy_at_298_K_kJ_per_mol": {"ωB97M-V": 306.1, "PBE0-D3(BJ)": 290.6, "r²SCAN-D4": 273.9, "ωB97M(2)": 313.4, "CCSD(T)": 307.8}, "agreement": "The 5 values agree on its sign. They span 39 kJ/mol, or 13% of ωB97M-V's.", "its_parts_kJ_per_mol": {"ωB97M-V electronic energy": 321.5, "spin–orbit shift": -0.2, "PBE0-D3(BJ) zero-point energy": -19.7, "heating to 298 K": 4.5}, "PBE0-D3(BJ)_entropy_at_298_K_J_per_mol_K": 173, "ωB97M-V_Gibbs_energy_at_1_bar_kJ_per_mol": {"298 K": 255, "500 K": 219, "700 K": 185}, "D3(BJ)_dispersion's_part_of_PBE0's_value_kJ_per_mol": 5.9}, "the_broken_bond_in_PBE0-D3(BJ)": {"ligand": "NH2", "distances_Å": {"Sn–N": 2.009}, "bond_order": 0.85, "relaxed_force_constant_N_per_m": 279, "ligand's_intrinsic_charge_e": -0.36, "ligand's_Bader_charge_e": -0.5, "electronic_energy_to_part_the_unrelaxed_fragments_kJ_per_mol": 327, "their_relaxation_afterwards_kJ_per_mol": {"the rest": -20, "the ligand": -2}}, "ceilings_on_the_rate": {"method": "A rough ceiling, as no path was searched: the equilibrium constant, times the rate at which the two products would rejoin if every collision of hard spheres 5 Å across did so, and at most kT/h. A barrier to rejoining, a change of spin or the need to line up makes the real rate lower, perhaps by powers of ten. It's the forward rate alone, in the high-pressure limit, so a small molecule at a reactor's pressure can be far slower, and a surface far faster. The rates aren't checked against measurements, and an error of 10 kJ/mol changes one 8-fold at 300 °C. The methods share their entropies, whose error can be tenfold too, and isn't in the spread.", "200 °C": {"log10_of_the_rate_per_s": {"ωB97M-V": -14.7, "PBE0-D3(BJ)": -13.0, "r²SCAN-D4": -11.2, "ωB97M(2)": -15.5, "CCSD(T)": -14.9}, "spread_across_methods_in_powers_of_ten": 4.4, "in_ωB97M-V": {"set_by": "the products' parting", "ΔH_kJ_per_mol": 305, "log10_of_the_prefactor_of_exp(−ΔH/RT)_per_s": 19.0}}, "300 °C": {"log10_of_the_rate_per_s": {"ωB97M-V": -8.9, "PBE0-D3(BJ)": -7.5, "r²SCAN-D4": -6.0, "ωB97M(2)": -9.6, "CCSD(T)": -9.1}, "spread_across_methods_in_powers_of_ten": 3.6, "in_ωB97M-V": {"set_by": "the products' parting", "ΔH_kJ_per_mol": 305, "log10_of_the_prefactor_of_exp(−ΔH/RT)_per_s": 18.9}}, "400 °C": {"log10_of_the_rate_per_s": {"ωB97M-V": -4.8, "PBE0-D3(BJ)": -3.6, "r²SCAN-D4": -2.3, "ωB97M(2)": -5.4, "CCSD(T)": -4.9}, "spread_across_methods_in_powers_of_ten": 3.1, "in_ωB97M-V": {"set_by": "the products' parting", "ΔH_kJ_per_mol": 304, "log10_of_the_prefactor_of_exp(−ΔH/RT)_per_s": 18.8}}}, "species": [{"species": "SnCl(NH2)3", "name": "triamidochlorotin", "formula": "H6ClN3Sn", "spin": "singlet", "starts_relaxed": {"by the learned potential": 32, "by DFT, until clearly higher": 2}, "in_PBE0-D3(BJ)": {"bonds_to_the_centre": [{"ligand": "Cl", "count": 1, "distances_Å": {"Sn–Cl": 2.356}, "bond_order": 0.73, "relaxed_force_constant_N_per_m": 191, "ligand's_intrinsic_charge_e": -0.44}, {"ligand": "NH2", "count": 3, "distances_Å": {"Sn–N": 2.009}, "bond_order": 0.85, "relaxed_force_constant_N_per_m": 279, "ligand's_intrinsic_charge_e": -0.36}], "angles_degrees": {"Cl–Sn–N": [109, 110, 111], "N–Sn–N": [109, 110]}, "centre's_charge_e": {"intrinsic": 1.51, "Bader": 2.14}, "dipole_moment_D": 0.46, "highest_filled_level_eV": -7.79, "orbital_gap_eV": 6.6, "zero_point_energy_kJ_per_mol": 203.5, "entropy_at_298_K_J_per_mol_K": 396, "strongest_harmonic_infrared_bands_[cm⁻¹,km/mol]": [[350, 56], [557, 391], [652, 133], [1561, 58], [3647, 61]], "atoms_Å": "Sn 0.000 0.000 0.000; Cl 0.371 -0.740 2.205; N -1.818 -0.614 -0.594; H -2.221 -1.312 0.017; H -2.472 0.155 -0.662; N 0.100 2.005 -0.077; H 0.969 2.326 -0.485; H -0.007 2.451 0.824; N 1.383 -0.759 -1.243; H 1.044 -1.578 -1.731; H 2.249 -1.006 -0.783"}}, {"species": "SnCl(NH2)2", "name": "diamidochlorotin", "formula": "H4ClN2Sn", "spin": "doublet", "⟨S²⟩_in_ωB97M-V": 0.76, "starts_relaxed": {"by the learned potential": 32, "by DFT, until clearly higher": 5}, "in_PBE0-D3(BJ)": {"bonds_to_the_centre": [{"ligand": "Cl", "count": 1, "distances_Å": {"Sn–Cl": 2.36}, "bond_order": 0.83, "relaxed_force_constant_N_per_m": 190, "ligand's_intrinsic_charge_e": -0.41}, {"ligand": "NH2", "count": 2, "distances_Å": {"Sn–N": 2.048}, "bond_order": 0.92, "relaxed_force_constant_N_per_m": 212, "ligand's_intrinsic_charge_e": -0.3}], "angles_degrees": {"Cl–Sn–N": [103], "N–Sn–N": [105]}, "centre's_charge_e": {"intrinsic": 1.02, "Bader": 1.5}, "centre's_intrinsic_spin_population": 0.48, "dipole_moment_D": 3.68, "highest_filled_level_eV": -6.25, "orbital_gap_eV": 2.71, "zero_point_energy_kJ_per_mol": 133.4, "entropy_at_298_K_J_per_mol_K": 374, "strongest_harmonic_infrared_bands_[cm⁻¹,km/mol]": [[344, 62], [511, 51], [535, 60], [645, 157], [3522, 56]], "atoms_Å": "Sn 0.000 0.000 0.000; Cl 0.207 -2.126 1.004; N 1.846 0.288 -0.839; H 2.033 -0.349 -1.605; H 1.985 1.230 -1.188; N -0.060 1.258 1.613; H -0.496 0.804 2.409; H -0.569 2.118 1.444"}}, {"species": "NH2", "name": "aminyl radical", "formula": "H2N", "smiles": "[NH2]", "spin": "doublet", "⟨S²⟩_in_ωB97M-V": 0.753}], "run_times": ["search over shapes, conformers and spins, with the learned potential OrbMol-v2, 3 runs (3 to 11 atoms): 13 to 121 s each on 4 vCPUs (AMD EPYC).", "PBE0-D3(BJ) relaxations and vibrations, in the DFT code, 3 runs (3 to 11 atoms): 11 to 752 s each on 4 vCPUs (AMD EPYC).", "single points in four functionals, with PBE0's charges and bond orders, in the DFT code, 3 runs (3 to 11 atoms): 13 to 108 s each on 4 vCPUs (AMD EPYC).", "PBE0 single points without and with spin–orbit coupling, in the DFT code, 3 runs (3 to 11 atoms): 6 to 31 s each on 4 vCPUs (AMD EPYC).", "CCSD(T) in a triple-zeta basis, and MP2 in a quadruple-zeta one, in the DFT code (11 atoms): 59 s on 16 vCPUs (AMD EPYC).", "CCSD(T) in a triple-zeta basis, and MP2 in a quadruple-zeta one, in the DFT code (8 atoms): 133 s on 8 vCPUs (AMD EPYC).", "CCSD(T) in a triple-zeta basis, and MP2 in a quadruple-zeta one, in the DFT code (3 atoms): 6 s on 4 vCPUs (AMD EPYC).", "PBE0-D3(BJ) single points of the two unrelaxed fragments, in the DFT code (8 atoms): 8 s on 4 vCPUs (AMD EPYC)."]}